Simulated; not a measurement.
{"formula": "TiP2Se6", "space_group": "Fdd2", "property": "band gap under pressure", "method": {"name": "r²SCAN+rVV10, from cells of slightly less and more volume with the shape and atoms relaxed, at 0 K", "program": "dft", "known_error": "In our tests of r²SCAN on nine mostly stiff crystals without moments, the gap's dE/d ln V was on average 1.0 eV from the measured one and its dE/dP 7 meV per GPa, though a soft crystal's error per GPa can be many times that."}, "notes": ["The remaining notes are on the crystal's structure and ground state.", "The gap in r²SCAN+rVV10 is typically 20 to 30% too narrow, by our tests."], "caution": "Some of these results are doubtful; see the notes after them.", "structure": {"cell": {"a": 7.927, "b": 11.412, "c": 22.204}, "sites": [["Ti", "8a", 0, 0, 0], ["P", "16b", 0.1085, 0.061, 0.1625], ["Se", "16b", 0.0056, 0.2373, 0.1738], ["Se", "16b", 0.016, 0.2245, 0.9904], ["Se", "16b", 0.0124, 0.2713, 0.3274]], "relaxed_in": "r²SCAN+rVV10", "starting_structure": "a guess, made by putting other elements into another crystal's structure, and relaxing or resizing it with learned potentials"}, "values": {"gap_slope_with_pressure_meV_per_GPa": null, "gap_slope_with_log_volume_eV": null, "least_direct_gap_slope_with_log_volume_eV": 0.92, "hydrostatic_bulk_modulus_GPa": 12.3}, "ground_state": {"method": "r²SCAN+rVV10", "program": "dft", "energy_above_hull_meV_per_atom": 0, "band_gap_eV": 1.29, "magnetic_order": "none"}, "notes_on_the_results": {"notes": ["With 2% less and more volume (steps of 0.02 in ln V), and the shape and atoms relaxed, the pressure changes by +0.26 and −0.23 GPa, which is a bulk modulus of 12.3 GPa. Each 1% of volume changes a by 0.49%, b by 0.34% and c by 0.16%.", "The r²SCAN+rVV10 gap changes by −38 meV when squeezed and by +15 meV when stretched. Those make no single slope, as the bottom of the conduction bands moves to another k-point when squeezed. The squeezed side alone gives a dE/d ln V of 1.89 eV and the stretched side 0.74, and neither counts as a result.", "The least direct gap changes by −18 meV when squeezed and by +19 meV when stretched, so its dE/d ln V is 0.92 eV and its dE/dP is −74.7 meV per GPa.", "A slope of under 1 eV in the volume is within the method's error, so even its sign is unsure."]}, "run_times": {"this_property": ["r²SCAN+rVV10 relaxation in a fixed cell, 8 runs (18 atoms, 96 k-points): from 19 s (3 steps) to 2.6 min (5 steps) on 16 vCPUs, summing to 8.3 min.", "r²SCAN+rVV10 single point with band energies, 3 runs (18 atoms, 25 k-points): from 11 s to 20 s (both of those: bands at 27 k-points) on 16 vCPUs, summing to 48 s.", "Together these used 2.4 vCPU-hours."]}}